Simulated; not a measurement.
{"formula": "K3Y2PuS6", "space_group": "C2/m", "property": "magnetic ordering temperature, exchange couplings and magnons", "method": {"name": "r²SCAN+rVV10 fit to collinear orders' energies, with a classical Monte Carlo", "program": "The DFT code and UppASD 6.0.2", "known_error": "Our tests had too few crystals with such spins to give its error."}, "notes": ["These values belong to the calculated collinear order, which may well not be the real one, and another order would have others.", "The couplings are from the energies of collinear orders, with the relaxed crystal held. 10 runs were made, in cells of up to 24 atoms. The k-meshes have 30 to 32 points.", "The Curie–Weiss temperature is much rougher than an ordering temperature, and can have the wrong sign where couplings compete.", "With the same couplings, quantum spins S would have mean-field and Curie–Weiss temperatures (S + 1)/S times as large as these classical ones.", "The remaining notes are on the crystal's structure and ground state.", "A partly filled 5f shell has several states in r²SCAN, and a calculation can end in one that is up to 0.1 eV per atom above the lowest, with another gap and another ranking of the magnetic orders.", "r²SCAN puts the filled 5f levels of plutonium too high and the empty ones too low, so the real gap may be much wider than r²SCAN's.", "With spin–orbit coupling a gap in r²SCAN+rVV10 is usually too narrow, so it needn't be nearer the real one than the gap without.", "r²SCAN+rVV10 can choose the wrong magnetic order, or give one to a crystal that really has none."], "caution": "Some of these results are doubtful; see the notes after them.", "values": {"curie_temperature_K": null}, "structure": {"cell": {"a": 7.053, "b": 12.169, "c": 7.624, "beta": 107.96}, "sites": [["K", "2a", 0, 0, 0], ["K", "4g", 0, 0.3338, 0], ["Y", "4h", 0, 0.1666, 0.5], ["Pu", "2d", 0, 0.5, 0.5], ["S", "4i", 0.2295, 0, 0.7052], ["S", "8j", 0.2378, 0.331, 0.7049]], "relaxed_in": "r²SCAN+rVV10", "starting_structure": "a calculated one from the Alexandria database"}, "ground_state": {"method": "r²SCAN+rVV10", "program": "dft", "energy_above_hull_meV_per_atom": 1, "magnetic_order": "ferromagnetic", "kind_of_order_is_decided_in_this_method": false}, "notes_on_the_results": {"notes": ["Because of the f moments of Pu, none of the figures below is given as a value.", "They are fitted to E = −Σ J e·e over pairs of unit vectors, so a positive J favours parallel spins. There are 4 couplings, out to 8.6 Å, which take in those of longer bonds. The fit misses the energies by 0.02 meV per spin, where those energies span 1.9 meV per spin. The spins are Pu 5.0 μB, by the orders' net moments. Spin–orbit coupling is left out, and the functional describes the f moments of Pu badly, so what follows may be far from the truth. One of the orders lies 0.31 meV per spin below the calculated order.", "The chief couplings in meV, each with the first atom's number of such neighbours: Pu–Pu −0.05 (4 at 7.03 Å), +0.36 (2 at 7.05 Å), −0.46 (2 at 7.62 Å), +0.49 (2 at 8.64 Å).", "All of one atom's couplings add up to: Pu +0.55 meV.", "Cooled in UppASD, the model ends in a spiral with a period of about 11 Å, 0.48 meV per spin below this order. That gain is 63.4% of the cooled state's energy. In that state the Pu–Pu pairs at 7.05 Å that are parallel in this order have a mean cosine of +0.24, and the Pu–Pu pairs at 7.62 Å that are parallel in this order have a mean cosine of −0.60.", "In a classical Monte Carlo (UppASD) the cooled state orders at 2.8 K, against 5.8 K in mean field. That state isn't the collinear order that was calculated. The Curie–Weiss temperature is +2.1 K for these classical spins.", "The remaining notes are on the crystal's structure and ground state.", "The ground state's moments on plutonium are the spins alone, without the orbital moments that spin–orbit coupling brings. The real moments on plutonium, and their order, may be quite different, or they may vanish.", "The magnetic order is undecided, since the lowest states are too close to rank with confidence. The spins lie 7.0 Å or more apart and hardly couple, so they would be paramagnetic at all but the lowest temperatures."]}, "run_times": {"this_property": ["r²SCAN+rVV10 single point, 10 runs (24 atoms, spin-polarised): from 57 s (30 k-points) to 12 min (32 k-points) on 16 vCPUs (Intel Xeon), summing to 25 min.", "UppASD, classical Heisenberg Monte Carlo temperature scan with the model's ground state (1 spin and 5 couplings per cell, supercells of some thousands of spins): 41 s on 16 vCPUs (AMD EPYC).", "Together these used 6.9 vCPU-hours."]}}